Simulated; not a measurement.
{"formula": "LiYbBO3", "space_group": "P2_1/c", "property": "electric field gradients and quadrupole couplings", "method": {"name": "r²SCAN", "program": "dft", "known_error": "In our tests on 74 crystals, 83 quadrupole couplings of various elements lay typically 10% from the measured ones, and within 25% four times in five, though small ones can be far off."}, "notes": ["The gradients are for atoms at rest. Vzz is the tensor's principal value of largest size. A coupling is the size of eQVzz/h, for the isotope's tabulated quadrupole moment Q (Stone, IAEA, INDC(NDS)-0833, 2021). A site's number counts its element's sites in the structure's order.", "Spin–orbit coupling is left out, which can move the gradients at and beside Yb. In our tests it moved some heavy elements' by next to nothing, and Bi's in Bi₂Se₃ by over half.", "The remaining notes are on the crystal's structure and ground state.", "r²SCAN binds trivalent Yb too weakly, by about 0.6 eV for each Yb atom beyond its usual error, and divalent YbCl₂ by 0.4, in our tests against measurement.", "r²SCAN puts ytterbium's filled 4f states too high, so the real gap may be much wider than r²SCAN's.", "With spin–orbit coupling a gap in r²SCAN is usually too narrow, so it needn't be nearer the real one than the gap without."], "caution": "Some of these results are doubtful; see the notes after them.", "values": {"sites": {"Li": {"Vzz_1e21_V_per_m2": -0.074, "asymmetry": 0.74, "isotope": "7Li", "quadrupole_coupling_size_MHz": 0.071, "highest_NQR_line_MHz": 0.039}, "Yb": {"Vzz_1e21_V_per_m2": null}, "B": {"Vzz_1e21_V_per_m2": 2.57, "asymmetry": 0.08, "Vzz_axis": "at 89° to its shortest bond (to O)", "isotope": "11B", "quadrupole_coupling_size_MHz": 2.52, "highest_NQR_line_MHz": 1.26}, "O1": {"Vzz_1e21_V_per_m2": -5.9, "asymmetry": 0.62, "isotope": "17O", "quadrupole_coupling_size_MHz": 3.65, "highest_NQR_line_MHz": 1.03}, "O2": {"Vzz_1e21_V_per_m2": 5.02, "asymmetry": 0.98, "isotope": "17O", "quadrupole_coupling_size_MHz": 3.11, "highest_NQR_line_MHz": 0.824}, "O3": {"Vzz_1e21_V_per_m2": -4.78, "asymmetry": 0.85, "isotope": "17O", "quadrupole_coupling_size_MHz": 2.96, "highest_NQR_line_MHz": 0.803}}}, "structure": {"cell": {"a": 6.404, "b": 6.371, "c": 7.682, "beta": 125.02}, "sites": [["Li", "4e", 0.095, 0.099, 0.1924], ["Yb", "4e", 0.3359, 0.6156, 0.1265], ["B", "4e", 0.2498, 0.1208, 0.9278], ["O", "4e", 0.0742, 0.0876, 0.7115], ["O", "4e", 0.2622, 0.5188, 0.5709], ["O", "4e", 0.4041, 0.2046, 0.4994]], "relaxed_in": "r²SCAN", "starting_structure": "a guess, made by putting other elements into another crystal's structure, and relaxing or resizing it with learned potentials"}, "ground_state": {"method": "r²SCAN", "program": "dft", "energy_above_hull_meV_per_atom": 37, "magnetic_order": "none"}, "notes_on_the_results": {"notes": ["In 10²¹ V/m², Vzz comes out as +10.5 (asymmetry 0.69) at Yb. That isn't given as a value, since the f shell may be partly filled, and this calculation can't be relied on for which of its orbitals are filled.", "Among the atoms of B, Vzz lies along 2 different directions.", "By Löwdin's projections, B's p orbital along the axis of Vzz holds 0.57 electrons, and the two across it 0.66 each on average. These counts move charge from anions to cations, so they compare only between sites with like neighbours, and to about 0.03 electron. In our tests an imbalance of under 0.2 electron followed the gradient poorly.", "Where the asymmetry is near 1, Vzz's sign and axis say little.", "The remaining notes are on the crystal's structure and ground state.", "Spin–orbit coupling takes the ground state's density of states at the Fermi level from 0.00 to 0.93 per eV per atom."]}, "run_times": {"this_property": ["r²SCAN single point with electric field gradients (24 atoms, 144 k-points): 20 s on 16 vCPUs (Intel Xeon).", "r²SCAN single point (24 atoms, 144 k-points): 16 s on 16 vCPUs (Intel Xeon).", "Together these used 9.6 vCPU-minutes."]}}